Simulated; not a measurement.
{"formula": "Sc2RhPtAl4", "space_group": "Amm2", "property": "electric field gradients and quadrupole couplings", "method": {"name": "r²SCAN", "program": "dft", "known_error": "These runs use's own PAW data, which differ from the ground state's."}, "notes": ["The gradients are for atoms at rest. Vzz is the tensor's principal value of largest size. A coupling is the size of eQVzz/h, for the isotope's tabulated quadrupole moment Q (Stone, IAEA, INDC(NDS)-0833, 2021). A site's number counts its element's sites in the structure's order.", "Spin–orbit coupling is left out, which can move the gradients at and beside Pt. In our tests it moved some heavy elements' by next to nothing, and Bi's in Bi₂Se₃ by over half.", "We haven't compared a gradient at Pt with measurement, so the known error doesn't cover it."], "values": {"sites": {"Sc1": {"Vzz_1e21_V_per_m2": -4.58, "asymmetry": 0.8, "isotope": "45Sc", "quadrupole_coupling_size_MHz": 24.4, "highest_NQR_line_MHz": 4.87}, "Sc2": {"Vzz_1e21_V_per_m2": -4.15, "asymmetry": 0.73, "isotope": "45Sc", "quadrupole_coupling_size_MHz": 22.1, "highest_NQR_line_MHz": 4.46}, "Rh": {"Vzz_1e21_V_per_m2": -2.1, "asymmetry": 0.2}, "Pt": {"Vzz_1e21_V_per_m2": 12.1, "asymmetry": 0.72, "Vzz_axis": "along a"}, "Al1": {"Vzz_1e21_V_per_m2": 1.89, "asymmetry": 0.04, "isotope": "27Al", "quadrupole_coupling_size_MHz": 6.7, "highest_NQR_line_MHz": 2.01}, "Al2": {"Vzz_1e21_V_per_m2": 1.64, "asymmetry": 0.43, "isotope": "27Al", "quadrupole_coupling_size_MHz": 5.83, "highest_NQR_line_MHz": 1.69}}}, "structure": {"cell": {"a": 6.887, "b": 4.143, "c": 9.637}, "sites": [["Sc", "2a", 0, 0, 0], ["Sc", "2b", 0.5, 0, 0.141], ["Rh", "2a", 0, 0, 0.2775], ["Pt", "2b", 0.5, 0, 0.8585], ["Al", "4c", 0.1962, 0, 0.7119], ["Al", "4c", 0.2992, 0, 0.4251]], "relaxed_in": "r²SCAN", "starting_structure": "a calculated one from the Open Quantum Materials Database"}, "ground_state": {"method": "r²SCAN", "program": "dft", "energy_above_hull_meV_per_atom": 38, "magnetic_order": "none"}, "notes_on_the_results": {"notes": ["By Löwdin's projections in the DFT code, Pt's d orbitals hold 9.01 electrons, and dxy + dx²−y² − (dxz + dyz)/2 − dz² is +0.01, with z along the axis of Vzz. These counts move charge from anions to cations, so they compare only between sites with like neighbours, and to about 0.03 electron. A positive imbalance makes Vzz more positive, but uneven p orbitals, which aren't counted, often outweigh it.", "The gradient at Pt is what is left of large parts that cancel.", "At Sc1, Sc2, Rh, Al1 and Al2, a coarser mesh of k-points may change the gradient by up to a quarter, or by 0.04 × 10²¹ V/m² where it is small."]}, "run_times": {"this_property": ["r²SCAN single point with electric field gradients (8 atoms, 2,880 k-points): 1.9 min on 4 vCPUs (Intel Xeon).", "r²SCAN single point with electric field gradients on a coarser k-mesh as a check (8 atoms, 1,350 k-points): 1.9 min on 4 vCPUs (Intel Xeon).", "r²SCAN single point (8 atoms, 600 k-points): 28 s on 4 vCPUs (AMD EPYC).", "Together these used 17 vCPU-minutes."]}}